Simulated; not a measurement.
{"formula": "InTaO3", "space_group": "C2/m", "property": "infrared spectrum", "method": {"name": "r²SCAN, from the harmonic vibrations at Γ and the Born charges", "program": "dft", "known_error": "In our tests of r²SCAN on 200 measured infrared and Raman lines of 41 crystals, half of the frequencies were within 1.6% and nine in ten within 7%, soft ones worst, but no intensity was compared with a measurement."}, "notes": ["By symmetry, the optical modes are 16Ag + 14Bg, seen in Raman spectra alone; and 11Au + 16Bu, seen in infrared spectra alone.", "Only a few kinds of bond are examined in naming a mode's motion, so it may also stretch others.", "The lines are at their harmonic, transverse frequencies. Stability away from Γ wasn't calculated. Intensities are areas, averaged over directions and for a mole of the formula as it's written. A relative one has the largest as 100, and is null where symmetry forbids the line. Brackets give the direction of the field that is absorbed. Only the main shares of the kinetic energy are given.", "The values leave out spin–orbit coupling.", "The remaining notes are on the crystal's structure and ground state.", "The gap of an oxide of Zn, Cd, In or tetravalent Sn in r²SCAN is often half the real one."], "caution": "Some of these results are doubtful; see the notes after them.", "values": {"infrared_active_lines": 27, "strongest_line_cm-1": 435, "its_intensity_km_per_mol": 919, "total_intensity_km_per_mol": 6834, "highest_polar_longitudinal_frequency_cm-1": 918, "lines": [{"frequency_cm-1": 15, "symmetry": "Bg", "relative_intensity": null, "raman_active": true, "kinetic_energy": "In 97%"}, {"frequency_cm-1": 23, "symmetry": "Au (∥ b)", "relative_intensity": 5, "raman_active": false, "kinetic_energy": "In 82%"}, {"frequency_cm-1": 34, "symmetry": "Bu (⊥ b)", "relative_intensity": 1, "raman_active": false, "kinetic_energy": "In 82%"}, {"frequency_cm-1": 34, "symmetry": "Bg", "relative_intensity": null, "raman_active": true, "kinetic_energy": "In 99%"}, {"frequency_cm-1": 36, "symmetry": "Bu (⊥ b)", "relative_intensity": 3, "raman_active": false, "kinetic_energy": "In 87%"}, {"frequency_cm-1": 38, "symmetry": "Ag", "relative_intensity": null, "raman_active": true, "kinetic_energy": "In 99%"}, {"frequency_cm-1": 50, "symmetry": "Bg", "relative_intensity": null, "raman_active": true, "kinetic_energy": "Ta 53%, In 38%"}, {"frequency_cm-1": 63, "symmetry": "Au (∥ b)", "relative_intensity": 0, "raman_active": false, "kinetic_energy": "In 75%"}, {"frequency_cm-1": 73, "symmetry": "Bg", "relative_intensity": null, "raman_active": true, "kinetic_energy": "In 59%, Ta 24%, O 17%"}, {"frequency_cm-1": 86, "symmetry": "Bu (⊥ b)", "relative_intensity": 4, "raman_active": false, "kinetic_energy": "In 72%, Ta 17%"}, {"frequency_cm-1": 88, "symmetry": "Ag", "relative_intensity": null, "raman_active": true, "kinetic_energy": "In 58%, Ta 37%"}, {"frequency_cm-1": 99, "symmetry": "Ag", "relative_intensity": null, "raman_active": true, "kinetic_energy": "Ta 47%, In 45%"}, {"frequency_cm-1": 107, "symmetry": "Bu (⊥ b)", "relative_intensity": 4, "raman_active": false, "kinetic_energy": "In 78%"}, {"frequency_cm-1": 110, "symmetry": "Bg", "relative_intensity": null, "raman_active": true, "kinetic_energy": "O 77%, Ta 21%"}, {"frequency_cm-1": 132, "symmetry": "Bg", "relative_intensity": null, "raman_active": true, "kinetic_energy": "Ta 69%, O 30%"}, {"frequency_cm-1": 132, "symmetry": "Ag", "relative_intensity": null, "raman_active": true, "kinetic_energy": "Ta 45%, In 45%"}, {"frequency_cm-1": 134, "symmetry": "Ag", "relative_intensity": null, "raman_active": true, "kinetic_energy": "In 45%, O 32%, Ta 23%"}, {"frequency_cm-1": 152, "symmetry": "Au (∥ b)", "relative_intensity": 8, "raman_active": false, "kinetic_energy": "O 95%"}, {"frequency_cm-1": 157, "symmetry": "Bu (⊥ b)", "relative_intensity": 2, "raman_active": false, "kinetic_energy": "Ta 77%, O 21%"}, {"frequency_cm-1": 185, "symmetry": "Bg", "relative_intensity": null, "raman_active": true, "kinetic_energy": "O 73%, Ta 26%"}, {"frequency_cm-1": 193, "symmetry": "Bu (⊥ b)", "relative_intensity": 62, "raman_active": false, "kinetic_energy": "O 59%, Ta 39%"}, {"frequency_cm-1": 207, "symmetry": "Au (∥ b)", "relative_intensity": 2, "raman_active": false, "kinetic_energy": "Ta 90%"}, {"frequency_cm-1": 209, "symmetry": "Ag", "relative_intensity": null, "raman_active": true, "kinetic_energy": "Ta 50%, O 48%"}, {"frequency_cm-1": 209, "symmetry": "Bg", "relative_intensity": null, "raman_active": true, "kinetic_energy": "Ta 65%, O 33%"}, {"frequency_cm-1": 213, "symmetry": "Bu (⊥ b)", "relative_intensity": 18, "raman_active": false, "kinetic_energy": "O 80%, Ta 16%"}, {"frequency_cm-1": 228, "symmetry": "Ag", "relative_intensity": null, "raman_active": true, "kinetic_energy": "O 57%, Ta 39%"}, {"frequency_cm-1": 240, "symmetry": "Au (∥ b)", "relative_intensity": 1, "raman_active": false, "kinetic_energy": "O 98%"}, {"frequency_cm-1": 260, "symmetry": "Au (∥ b)", "relative_intensity": 46, "raman_active": false, "kinetic_energy": "O 83%, Ta 17%"}, {"frequency_cm-1": 263, "symmetry": "Bg", "relative_intensity": null, "raman_active": true, "kinetic_energy": "O 90%"}, {"frequency_cm-1": 267, "symmetry": "Bu (⊥ b)", "relative_intensity": 38, "raman_active": false, "kinetic_energy": "O 62%, Ta 37%"}, {"frequency_cm-1": 269, "symmetry": "Bu (⊥ b)", "relative_intensity": 0, "raman_active": false, "kinetic_energy": "O 58%, Ta 39%"}, {"frequency_cm-1": 278, "symmetry": "Ag", "relative_intensity": null, "raman_active": true, "kinetic_energy": "O 80%, Ta 19%"}, {"frequency_cm-1": 294, "symmetry": "Bg", "relative_intensity": null, "raman_active": true, "kinetic_energy": "O 92%"}, {"frequency_cm-1": 305, "symmetry": "Ag", "relative_intensity": null, "raman_active": true, "kinetic_energy": "O 76%, Ta 23%"}, {"frequency_cm-1": 318, "symmetry": "Au (∥ b)", "relative_intensity": 64, "raman_active": false, "kinetic_energy": "O 93%"}, {"frequency_cm-1": 329, "symmetry": "Bu (⊥ b)", "relative_intensity": 2, "raman_active": false, "kinetic_energy": "O 99%"}, {"frequency_cm-1": 363, "symmetry": "Ag", "relative_intensity": null, "raman_active": true, "kinetic_energy": "O 100%"}, {"frequency_cm-1": 374, "symmetry": "Bu (⊥ b)", "relative_intensity": 7, "raman_active": false, "kinetic_energy": "O 95%"}, {"frequency_cm-1": 376, "symmetry": "Ag", "relative_intensity": null, "raman_active": true, "kinetic_energy": "O 97%"}, {"frequency_cm-1": 427, "symmetry": "Au (∥ b)", "relative_intensity": 39, "raman_active": false, "kinetic_energy": "O 97%", "motion": "stretches Ta–O"}, {"frequency_cm-1": 430, "symmetry": "Bg", "relative_intensity": null, "raman_active": true, "kinetic_energy": "O 87%", "motion": "stretches Ta–O"}, {"frequency_cm-1": 435, "symmetry": "Bu (⊥ b)", "relative_intensity": 100, "raman_active": false, "kinetic_energy": "O 85%"}, {"frequency_cm-1": 480, "symmetry": "Bg", "relative_intensity": null, "raman_active": true, "kinetic_energy": "O 98%", "motion": "stretches Ta–O"}, {"frequency_cm-1": 493, "symmetry": "Ag", "relative_intensity": null, "raman_active": true, "kinetic_energy": "O 98%", "motion": "stretches Ta–O"}, {"frequency_cm-1": 522, "symmetry": "Bu (⊥ b)", "relative_intensity": 59, "raman_active": false, "kinetic_energy": "O 97%", "motion": "stretches Ta–O"}, {"frequency_cm-1": 540, "symmetry": "Au (∥ b)", "relative_intensity": 0, "raman_active": false, "kinetic_energy": "O 96%", "motion": "stretches Ta–O"}, {"frequency_cm-1": 559, "symmetry": "Bg", "relative_intensity": null, "raman_active": true, "kinetic_energy": "O 96%", "motion": "stretches Ta–O"}, {"frequency_cm-1": 562, "symmetry": "Bu (⊥ b)", "relative_intensity": 56, "raman_active": false, "kinetic_energy": "O 95%", "motion": "stretches Ta–O"}, {"frequency_cm-1": 575, "symmetry": "Au (∥ b)", "relative_intensity": 77, "raman_active": false, "kinetic_energy": "O 98%", "motion": "stretches Ta–O"}, {"frequency_cm-1": 579, "symmetry": "Ag", "relative_intensity": null, "raman_active": true, "kinetic_energy": "O 98%", "motion": "stretches Ta–O"}, {"frequency_cm-1": 592, "symmetry": "Ag", "relative_intensity": null, "raman_active": true, "kinetic_energy": "O 97%", "motion": "stretches Ta–O"}, {"frequency_cm-1": 653, "symmetry": "Bu (⊥ b)", "relative_intensity": 82, "raman_active": false, "kinetic_energy": "O 93%", "motion": "stretches Ta–O"}, {"frequency_cm-1": 681, "symmetry": "Bg", "relative_intensity": null, "raman_active": true, "kinetic_energy": "O 97%", "motion": "stretches Ta–O"}, {"frequency_cm-1": 746, "symmetry": "Ag", "relative_intensity": null, "raman_active": true, "kinetic_energy": "O 94%", "motion": "stretches Ta–O"}, {"frequency_cm-1": 866, "symmetry": "Au (∥ b)", "relative_intensity": 23, "raman_active": false, "kinetic_energy": "O 100%", "motion": "stretches Ta–O"}, {"frequency_cm-1": 882, "symmetry": "Bu (⊥ b)", "relative_intensity": 37, "raman_active": false, "kinetic_energy": "O 98%", "motion": "stretches Ta–O"}, {"frequency_cm-1": 924, "symmetry": "Ag", "relative_intensity": null, "raman_active": true, "kinetic_energy": "O 99%", "motion": "stretches Ta–O"}]}, "structure": {"cell": {"a": 9.548, "b": 8.367, "c": 8.643, "beta": 100.04}, "sites": [["In", "4g", 0, 0.2198, 0], ["In", "4i", 0.2623, 0, 0.7555], ["Ta", "4h", 0, 0.2975, 0.5], ["Ta", "4i", 0.233, 0, 0.3143], ["O", "4i", 0.125, 0, 0.1135], ["O", "4i", 0.3793, 0, 0.5507], ["O", "8j", 0.1166, 0.1585, 0.41], ["O", "8j", 0.132, 0.3294, 0.7024]], "relaxed_in": "r²SCAN", "starting_structure": "a calculated one from the Open Quantum Materials Database"}, "ground_state": {"method": "r²SCAN", "program": "dft", "energy_above_hull_meV_per_atom": 79, "magnetic_order": "none"}, "notes_on_the_results": {"notes": ["The second strongest line, at 653 cm⁻¹, is 82% as strong as the strongest, so a small error could make them change places.", "The Born charges, as means over directions and each element's atoms, are 1.88 for In, 6.76 for Ta and −2.88 for O. A line's dipole needn't follow from the mean Born charges, since their principal values run from 1.20 to 2.77 for In and from −5.94 to −1.06 for O.", "The lowest vibration at Γ, at 15 cm⁻¹, is too near zero to tell whether the crystal would distort."]}, "run_times": {"this_property": ["r²SCAN DFPT Γ-point phonons, permittivity and Born charges with their ground state (20 atoms, 48 k-points, further k-points of its own for the field's response): 6.2 min on 4 vCPUs (Intel Xeon Platinum 8488C).", "r²SCAN DFPT Γ-point phonons with their ground state (20 atoms, 192 k-points): 7.8 min on 16 vCPUs (Intel Xeon).", "Together these used 2.5 vCPU-hours."]}}